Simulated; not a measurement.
{"material": "amorphous La₂Hf₂O₇", "defect": "Ti in place of Hf", "method": "These results are calculated by density functional theory, in the hybrid HSE06 unless a key names another functional. The film is modelled by 6 periodic cells, with no surface, which were chosen from 8 for a low energy and a wide gap. First the learned potential PET-MAD-S 1.6 quenched them from the melt at about 80 K/ps, with springs to keep hot anions from pairing. r²SCAN then aged each by keeping whichever of over 100 local disturbances lowered it, and r²SCAN+rVV10 relaxed it to zero stress. Plain r²SCAN then relaxed its atoms once more. Each site is a random Hf atom of a cell. The film only relaxes about the defect, and isn't melted or annealed with it, so an impurity that was there during growth may be bonded otherwise. Our plane-wave PAW DFT code relaxed each charge at fixed volume and spin, first in r²SCAN (500 eV) from distorted starts and from the neighbouring charges' structures, and then in HSE06 (450 eV) from the best of those, at Γ. Spin–orbit coupling and zero-point motion are left out. Charged cells have Kumagai and Oba's correction, and vertical levels that of Gake et al., both in our own code, with the film's dielectric constants from perturbation theory in r²SCAN, at Γ in one to three of its cells.", "known_error": "In our tests, mostly on vacancies, H and main-group guests in oxides and nitrides, a site's thermodynamic level in HSE06 moved by 0.05 eV in VASP at the same structures (root mean square), by 0.2 in a cell four times as large, and by 0.2 with 60% more starts, which moved a mean of six sites by 0.1. Most hardly moved, and a few by 1 eV or more. Those starts moved HSE06's vertical levels by 0.4 eV, and formation energies in both HSE06 and r²SCAN by 0.2, apart from two sites in Si₃N₄. Where we compared them, HSE06's gaps of such cells lay from about 1.5 eV under measured ones (SiO₂ and AlN) to about 1 over (Nb₂O₅), so whether a level near an edge is in a real film's gap isn't settled.", "check_against_measurements": "In HSE06, eleven vertical levels in amorphous oxides were 0.9 eV from measured absorption, photoemission and detrapping energies (root mean square), which misses our bar of 0.6, though an absorption also has the attraction that these leave out. The error in a change was 1.2 eV, against 2.1 for predicting none. HSE06's thermodynamic levels in two silicate glasses failed against redox potentials in melts: under 80% of pairs were in order, and changes were worse than predicting none. A melt compensates each charge and these cells don't, and the errors follow the defect's charge, by about 1 eV for each unit.", "definitions": "A level is the Fermi level at which two relaxed charges are equal in energy, whatever barrier lies between them. A vertical level keeps the atoms of its first charge, and has no attraction between electron and hole. Each method's edges are its own highest filled and lowest empty levels of the same cell with nothing added. They can be tail states, and they and the film's own traps can lie on the miscoordinated atoms that a fast quench leaves. U is the level at which a charge gains an electron less that at which it loses one. It is given only at sites where every carrier is on or beside the defect, and the spin on the Ti changes in both steps with no bond between anions made or broken, so its mean needn't be the difference of the mean levels. A carrier counts as spread if under about half of it lies in a sphere of 15 atoms' volume. So small a cell can't hold a shallow, hydrogen-like state. A state with no unpaired electron is spin-restricted. Each method has its own state of each charge, which is the lowest that it found, except that one with a spread carrier has to be 0.7 eV lower to count, and one with a carrier trapped elsewhere 0.5 eV. Charges that weren't tried can be lower, as the film itself can trap further carriers. A bond is any contact within 0.45 Å of the covalent radii's sum that no third atom bridges at over 80°. Formation energies have the Fermi level at the method's own valence edge, and exchange atoms with ω-Ti and hcp Hf. They leave out what the glass itself gained, where undoing the defect shows a gain. If the Ti held all the change, its formal valence would be the charge plus 4. An atom's spin or share is that in its Voronoi cell.", "charges_tried": ["+1", "0", "−1", "−2"], "site": "6 of 6", "place_angstrom": [11.03, 8.84, 9.64], "bonds_of_the_Hf_that_was_there_in_r2scan": "O at 2.04, O at 2.08, O at 2.10, O at 2.10, O at 2.15, O at 2.16 Å", "the_host_cells_atoms_by_number_of_bonds_in_r2scan": {"Hf": {"5": 4, "6": 14, "7": 2}, "La": {"6": 4, "7": 9, "8": 5, "9": 2}, "O": {"2": 1, "3": 21, "4": 42, "5": 6}}, "structure_before_relaxing_made_from_the_r2scan_host": {"lattice_angstrom": [[11.973, 0.012, -0.016], [0.012, 11.508, 0.212], [-0.016, 0.212, 11.864]], "positions_angstrom": {"Hf1": [10.9, 8.78, 0.99], "Hf2": [3.92, 0.86, 1.84], "Hf3": [9.45, 5.46, 1.8], "Hf4": [9.27, 10.2, 3.89], "Hf5": [8.65, 1.18, 5.83], "Hf6": [4.25, 6.59, 11.87], "Hf7": [7.17, 8.14, 1.82], "Hf8": [6.09, 4.37, 1.38], "Hf9": [9.15, 7.22, 5.05], "Hf10": [0.16, 7.12, 3.67], "Hf11": [0.61, 10.91, 2.6], "Hf12": [4.72, 2.57, 11.09], "Hf13": [8.32, 10.14, 11.08], "Hf14": [2.32, 0.95, 8.49], "Hf15": [7.51, 0.7, 1.78], "Hf16": [5.43, 7.11, 8.13], "Hf17": [0.5, 5.85, 0.44], "Hf18": [10.63, 4.83, 9.7], "Hf19": [2.55, 6.43, 5.72], "La20": [7.87, 6.75, 10.68], "La21": [3.52, 3.91, 7.59], "La22": [8.17, 9.4, 7.57], "La23": [10.73, 2.1, 3.0], "La24": [4.81, 10.02, 10.86], "La25": [6.11, 0.85, 8.06], "La26": [2.03, 1.14, 5.18], "La27": [2.38, 4.13, 2.82], "La28": [5.77, 9.95, 4.69], "La29": [3.11, 8.36, 2.64], "La30": [7.88, 4.62, 7.47], "La31": [3.19, 9.53, 7.08], "La32": [0.95, 2.59, 11.42], "La33": [10.92, 1.36, 8.3], "La34": [1.48, 6.65, 9.14], "La35": [11.65, 9.63, 6.37], "La36": [8.36, 2.73, 11.12], "La37": [5.54, 2.18, 4.71], "La38": [11.76, 4.17, 5.85], "La39": [5.72, 6.07, 4.36], "O40": [1.28, 5.56, 4.44], "O41": [7.33, 2.75, 6.08], "O42": [3.36, 7.13, 7.6], "O43": [3.71, 10.76, 5.29], "O44": [0.57, 4.78, 10.4], "O45": [0.65, 4.05, 1.26], "O46": [6.18, 4.0, 3.33], "O47": [9.81, 8.0, 6.74], "O48": [10.39, 4.13, 7.82], "O49": [10.37, 5.54, 11.78], "O50": [1.6, 6.52, 2.13], "O51": [5.59, 8.24, 2.98], "O52": [10.62, 2.73, 10.26], "O53": [3.95, 7.62, 4.88], "O54": [0.37, 1.1, 1.44], "O55": [0.27, 11.3, 4.45], "O56": [4.21, 1.91, 6.73], "O57": [7.97, 4.56, 0.73], "O58": [7.68, 6.02, 5.65], "O59": [5.67, 0.47, 2.84], "O60": [3.89, 11.07, 8.88], "O61": [7.95, 8.91, 4.85], "O62": [5.5, 5.18, 7.59], "O63": [4.57, 0.56, 11.78], "O64": [6.98, 10.54, 9.57], "O65": [6.76, 0.09, 5.89], "O66": [8.96, 8.67, 9.75], "O67": [10.04, 4.19, 3.05], "O68": [8.24, 6.74, 2.93], "O69": [0.88, 0.83, 9.75], "O70": [9.0, 8.17, 0.66], "O71": [8.63, 1.03, 7.84], "O72": [10.56, 8.61, 4.11], "O73": [3.9, 8.3, 0.52], "O74": [3.51, 2.04, 3.46], "O75": [5.0, 4.6, 11.41], "O76": [1.57, 5.28, 7.17], "O77": [6.25, 2.41, 9.78], "O78": [0.03, 8.04, 11.41], "O79": [7.87, 0.39, 11.73], "O80": [1.45, 2.37, 7.29], "O81": [3.27, 2.47, 9.64], "O82": [7.38, 6.99, 8.41], "O83": [0.79, 8.71, 8.48], "O84": [0.81, 2.84, 4.17], "O85": [2.38, 6.3, 11.37], "O86": [0.66, 8.92, 2.25], "O87": [4.34, 5.53, 1.93], "O88": [7.73, 10.12, 2.48], "O89": [8.55, 4.74, 9.77], "O90": [3.21, 2.45, 0.76], "O91": [10.98, 6.78, 9.23], "O92": [10.46, 10.18, 11.24], "O93": [8.55, 0.73, 3.67], "O94": [9.59, 10.79, 5.82], "O95": [1.53, 11.2, 7.26], "O96": [5.04, 7.38, 10.07], "O97": [10.53, 10.5, 2.21], "O98": [6.37, 6.52, 0.77], "O99": [2.69, 10.86, 2.4], "O100": [8.95, 1.99, 1.43], "O101": [11.03, 6.82, 1.89], "O102": [10.78, 6.1, 4.76], "O103": [10.59, 10.38, 8.38], "O104": [6.18, 2.34, 0.9], "O105": [5.63, 8.85, 7.11], "O106": [10.41, 2.08, 5.74], "O107": [6.72, 9.26, 11.9], "O108": [1.3, 8.08, 5.16], "O109": [3.8, 4.85, 5.26], "Ti110": [11.03, 8.84, 9.64]}}, "gap_in_hse06_ev": 5.37, "gap_in_r2scan_ev": 4.3, "levels": [{"charges": "+1/0", "above_valence_edge_in_hse06_ev": 1.08, "below_conduction_edge_in_hse06_ev": 4.28, "above_valence_edge_in_r2scan_ev": 0.37, "notes_on_hse06": ["Here the spin changes on the atoms beside the Ti, and hardly on the Ti itself."]}, {"charges": "0/−1", "above_valence_edge_in_hse06_ev": 4.17, "below_conduction_edge_in_hse06_ev": 1.2, "above_valence_edge_in_r2scan_ev": 3.67}, {"charges": "−1/−2", "above_valence_edge_in_hse06_ev": 5.12, "below_conduction_edge_in_hse06_ev": 0.24, "above_valence_edge_in_r2scan_ev": 4.27}], "vertical_levels": [{"from_charge": "+1", "to_charge": "0", "above_valence_edge_in_hse06_ev": 2.8, "below_conduction_edge_in_hse06_ev": 2.57}, {"from_charge": "0", "to_charge": "+1", "above_valence_edge_in_hse06_ev": -0.25, "below_conduction_edge_in_hse06_ev": 5.61, "notes_on_hse06": ["Here it lies within the valence band."]}, {"from_charge": "0", "to_charge": "−1", "above_valence_edge_in_hse06_ev": 5.42, "below_conduction_edge_in_hse06_ev": -0.06, "notes_on_hse06": ["Here it lies within the conduction band."]}, {"from_charge": "−1", "to_charge": "0", "above_valence_edge_in_hse06_ev": 2.9, "below_conduction_edge_in_hse06_ev": 2.46}, {"from_charge": "−2", "to_charge": "−1", "above_valence_edge_in_hse06_ev": 3.98, "below_conduction_edge_in_hse06_ev": 1.39}], "u_by_charge_in_hse06_ev": {"−1": 0.95}, "states_in_hse06": [{"charge": "+1", "unpaired_electrons": 1, "carriers": "on or beside the defect", "lowest_of_the_charges_tried_at_fermi_levels": "below 1.08 eV", "formation_energy_in_r2scan_ev": 1.06, "correction_included_in_hse06_ev": -0.07, "bonds_of_the_added_Ti": "O at 1.90, O at 1.94, O at 1.94, O at 2.00, O at 2.02, O at 2.05 Å", "atoms_with_most_spin": [{"atom": "O103", "spin": 0.76, "from_the_added_atom_angstrom": 2.0, "bonds": "Ti at 2.02, La at 2.46, La at 2.78, La at 3.05 Å"}, {"atom": "O83", "spin": 0.23, "from_the_added_atom_angstrom": 1.9, "bonds": "Ti at 1.90, La at 2.32, La at 2.53 Å"}], "other_minima": [{"uncorrected_energy_over_this_in_hse06_ev": 0.05, "unpaired_electrons": 1}, {"uncorrected_energy_over_this_in_hse06_ev": 0.64, "unpaired_electrons": 1}], "unpaired_electrons_tried_in_either_method": [1], "starts": {"HSE06": 3, "r²SCAN": 9}, "largest_force_ev_per_angstrom": 0.014, "relaxed_positions_of_atoms_that_moved_over_0.15_angstrom": {"La22": [8.07, 9.29, 7.52], "La31": [3.33, 9.59, 6.97], "La33": [10.98, 1.57, 8.31], "O41": [7.29, 2.64, 6.27], "O71": [8.79, 0.87, 7.88], "O83": [0.47, 8.82, 8.64], "O103": [10.76, 10.3, 8.52], "Ti110": [10.92, 8.72, 9.75]}}, {"charge": "0", "unpaired_electrons": 0, "lowest_of_the_charges_tried_at_fermi_levels": "above 1.08 eV and below 4.17 eV", "formation_energy_in_r2scan_ev": 1.42, "bonds_of_the_added_Ti": "O at 1.86, O at 1.92, O at 2.01, O at 2.02, O at 2.05, O at 2.15 Å", "unpaired_electrons_tried_in_either_method": [0], "starts": {"HSE06": 1, "r²SCAN": 7}, "largest_force_ev_per_angstrom": 0.012, "relaxed_positions_of_atoms_that_moved_over_0.15_angstrom": {"La33": [10.92, 1.56, 8.3], "O83": [0.6, 8.75, 8.63], "O103": [10.44, 10.14, 8.44]}}, {"charge": "−1", "unpaired_electrons": 1, "carriers": "on or beside the defect", "lowest_of_the_charges_tried_at_fermi_levels": "above 4.17 eV and below 5.12 eV", "formation_energy_in_r2scan_ev": 5.09, "correction_included_in_hse06_ev": 0.22, "bonds_of_the_added_Ti": "O at 1.98, O at 2.07, O at 2.09, O at 2.15, O at 2.17, O at 2.18 Å", "atoms_with_most_spin": [{"atom": "Ti110", "spin": 0.89}], "unpaired_electrons_tried_in_either_method": [1], "starts": {"HSE06": 1, "r²SCAN": 9}, "largest_force_ev_per_angstrom": 0.029}, {"charge": "−2", "unpaired_electrons": 2, "carriers": "on or beside the defect", "lowest_of_the_charges_tried_at_fermi_levels": "above 5.12 eV", "formation_energy_in_r2scan_ev": 9.36, "correction_included_in_hse06_ev": 0.57, "bonds_of_the_added_Ti": "O at 2.07, O at 2.18, O at 2.24, O at 2.26, O at 2.27, O at 2.28 Å", "atoms_with_most_spin": [{"atom": "Ti110", "spin": 1.59}], "other_minima": [{"uncorrected_energy_over_this_in_hse06_ev": 0.49, "unpaired_electrons": 0, "carriers": "some trapped elsewhere in the film"}], "unpaired_electrons_tried_in_either_method": [0, 2], "starts": {"HSE06": 2, "r²SCAN": 11}, "largest_force_ev_per_angstrom": 0.028, "relaxed_positions_of_atoms_that_moved_over_0.15_angstrom": {"La20": [8.02, 6.79, 10.66], "La34": [1.36, 6.76, 9.17], "O83": [0.93, 8.74, 8.24]}}]}